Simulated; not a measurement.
{"formula": "Hf4TiN4", "space_group": "I4/m", "property": "magnetic moments under pressure", "method": {"name": "r²SCAN, from cells of slightly less and more volume with the shape and atoms relaxed, at 0 K", "program": "dft", "known_error": "In our tests of r²SCAN on three strongly magnetic metals, the net moment's fall with pressure was within 12% of the measured one in two of them, but three times too small in YFe₂, and in 29 crystals whose d ln m/d ln V was 1 or more, another meta-GGA found no magnetic order in half, and typically differed by a factor of two in the rest."}, "notes": ["The values leave out spin–orbit coupling."], "caution": "Some of these results are doubtful; see the notes after them.", "values": {"log_moment_slope_with_log_volume": null, "hydrostatic_bulk_modulus_GPa": 225}, "structure": {"cell": {"a": 7.014, "c": 4.55}, "sites": [["Hf", "8h", 0.1961, 0.3943, 0], ["Ti", "2a", 0, 0, 0], ["N", "8h", 0.0979, 0.7018, 0]], "relaxed_in": "r²SCAN", "starting_structure": "a calculated one from the Alexandria database"}, "ground_state": {"method": "r²SCAN", "program": "dft", "energy_above_hull_meV_per_atom": 53, "magnetic_order": "ferromagnetic", "kind_of_order_is_decided_in_this_method": false}, "notes_on_the_results": {"notes": ["With 2% less and more volume (steps of 0.02 in ln V), and the shape and atoms relaxed, in the same magnetic order, the pressure changes by +4.66 and −4.35 GPa, which is a bulk modulus of 225 GPa. Each 1% of volume changes a by 0.41% and c by 0.17%.", "The moments are too weak for a slope, at 0.045 μB per atom. From the squeezed cell to the stretched one, the integral of the spin density's size is 0.000, 0.045 and 0.070 μB per atom.", "Its elastic constants didn't settle whether the structure is mechanically stable, and these results are for it with its symmetry kept.", "The remaining notes are on the crystal's structure and ground state.", "The magnetic order is undecided, since the lowest states are too close to rank with confidence. DFT often gives a metal weak moments that the real one lacks, so this one's may not be real."]}, "run_times": {"this_property": ["r²SCAN relaxation in a fixed cell, 9 runs (9 atoms, 768 k-points, spin-polarised): from 21 s (2 steps) to 47 s (4 steps) on 16 vCPUs (AMD EPYC), summing to 4.9 min."]}}